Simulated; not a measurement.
{"formula": "SrWO4", "space_group": "I4_1/a", "property": "a first look at the phonon spectrum and its stability", "method": {"name": "harmonic phonons in a learned potential, starting from the crystal as relaxed in r²SCAN", "program": "the learned potential PET-MAD", "settings": {"potential": "PET-MAD"}, "run_in": "PET-MAD", "by_quantity": ["standard entropy: PET-MAD, harmonic, on a structure that the potential relaxed and DFT didn't, at 298 K", "heat capacity: PET-MAD, harmonic, at constant volume, on a structure that the potential relaxed and DFT didn't, at 298 K", "highest phonon at Γ without LO–TO splitting: PET-MAD, harmonic, on a structure that the potential relaxed and DFT didn't"], "in_general": "The potential, and not DFT, relaxes the crystal. Force constants come from moving each atom in a supercell. A potential has no electric fields or spins, so the LO–TO splitting is missing. In PET-MAD, 14 of 217 non-magnetic crystals known at room temperature have imaginary modes, and nine in ten of the stable ones' entropies lie within 8% of measured ones (CRC Handbook; Robie and Hemingway, 1995). The potential gives the forces, and no DFT is run. Our own scripts relax the crystal, and find the force constants and frequencies at the calculated wavevectors. phonopy interpolates, and the scripts sum over its modes."}, "notes": ["Harmonic phonons in the learned potential PET-MAD, which learned r²SCAN, from moving each atom in a supercell at least 10 Å across. The potential itself relaxed the crystal, to 14.63 Å³ per atom, and every value here is for that structure, which DFT didn't relax. The potential has no electric fields, so a polar insulator's LO–TO splitting is missing, and the top of its spectrum may be too low.", "Dispersion: every mode's frequency in cm⁻¹ along three lines from Γ, in the reciprocal axes of the conventional cell, up to the wave that doubles the primitive cell. A point with * is interpolated."], "values": {"has_no_imaginary_phonon_by_a_learned_potential": true, "lowest_optical_phonon_at_Γ_(negative_if_imaginary)_by_a_learned_potential_in_cm⁻¹": 75, "highest_phonon_at_Γ_without_the_LO_shift_by_a_learned_potential_in_cm⁻¹": 929, "lowest_phonon_among_the_waves_that_double_the_cell_(negative_if_imaginary)_by_a_learned_potential_in_cm⁻¹": 52, "most_imaginary_phonon_(negative_or_0_if_there_is_none)_by_a_learned_potential_in_cm⁻¹": 0, "top_of_the_phonon_spectrum_by_a_learned_potential_in_cm⁻¹": 935, "mean_phonon_frequency_by_a_learned_potential_in_cm⁻¹": 345, "ratio_of_the_lowest_phonon_gap's_upper_edge_to_its_lower_(1_if_there_is_no_gap)_by_a_learned_potential": 1.93, "zero-point_energy_by_a_learned_potential_in_meV_per_atom": 64.2, "vibrational_entropy_at_298_K_by_a_learned_potential_in_J/(K·mol_of_atoms)": 24.0, "harmonic_heat_capacity_at_298_K_by_a_learned_potential_in_J/(K·mol_of_atoms)": 19.3}, "structure": {"origin_choice": 2, "cell": {"a": 5.431, "c": 11.93}, "sites": [["Sr", "4a", 0, 0.25, 0.125], ["W", "4b", 0, 0.25, 0.625], ["O", "16f", 0.1411, 0.015, 0.7076]], "relaxed_in": "r²SCAN", "starting_structure": "a calculated one from the Materials Project"}, "notes_on_the_results": {"notes": ["Stability: no mode is imaginary at the wavevectors that were calculated, and the interpolation finds none between them, though it can miss a weak instability to a uniform strain.", "At Γ the optical modes are at 75, 97 (×2), 126 (×2), 130 (×2), 140, 152 (×2), 162, 189, 231 (×2), 232, 238, 293 (×2), 320, 322, 356, 361 (×2), 394, 397, 771, 774 (×2), 778 (×2), 806, 918 and 929 cm⁻¹. The whole spectrum's top is 935 cm⁻¹.", "On the zone's boundary, where a wave doubles the cell, the lowest mode at each point is 52 cm⁻¹ at q = (0, 0, 1), 57 cm⁻¹ at q = (1/2, 0, 1/2) and 63 cm⁻¹ at q = (1/2, 1/2, 0). The softest has 60% of its kinetic energy on W, 20% on Sr and 20% on O, and moves the atoms mostly perpendicular to c. Here q is in the reciprocal axes of the conventional cell.", "Branches, with each element's share of their kinetic energy: 28 from 0 to 397 cm⁻¹ (60% O, 21% Sr, 19% W); 6 from 767 to 859 cm⁻¹ (89% O, 11% W); 2 from 917 to 935 cm⁻¹ (100% O). The widest gap between them spans 370 cm⁻¹. The lowest gap runs from 397 to 767 cm⁻¹, and the frequency of its upper edge is 1.93 times that of its lower edge.", "The mean frequency is 345 cm⁻¹. By element it is 135 for Sr, 184 for W and 438 for O. At 298 K the root-mean-square displacement along one axis, averaged over all directions, is 0.087 Å for Sr, 0.082 Å for W and 0.107 Å for O.", "The zero-point energy is 64.2 meV per atom, and the vibrational free energy, with it, is 27 meV per atom at 298 K, −73 at 600 K and −261 at 1000 K. At 298 K the entropy is 24.0 and the heat capacity at constant volume 19.3 J/(K·mol of atoms), which is 77% of 3R. These leave out anharmonicity, thermal expansion and any part of the electrons or spins.", "Along (ζ, 0, 0), ζ = 0: 0 (×3), 75, 97 (×2), 126 (×2), 130 (×2), 140, 152 (×2), 162, 189, 231 (×2), 232, 238, 293 (×2), 320, 322, 356, 361 (×2), 394, 397, 771, 774 (×2), 778 (×2), 806, 918, 929; ζ = 1/2*: 54, 66, 79, 89, 94, 103, 103, 116, 138, 140, 148, 150, 179, 184, 187, 196, 208, 222, 285, 300, 304, 338, 338, 349, 362, 367, 376, 383, 770, 775, 776, 787, 803, 855, 923, 924; ζ = 1: 52 (×2), 73 (×2), 81 (×2), 113 (×2), 148 (×2), 151 (×2), 169 (×2), 184 (×2), 192 (×2), 314 (×2), 323 (×2), 340 (×2), 361 (×2), 391 (×2), 767 (×2), 786 (×2), 844 (×2), 927 (×2).", "Along (ζ, ζ, 0), ζ = 0: as above; ζ = 1/4*: 38, 48, 73, 83, 93, 96, 107, 124, 130, 131, 152, 157, 167, 181, 200, 201, 216, 237, 259, 293, 298, 330, 346, 348, 351, 364, 378, 394, 774, 777, 783, 784, 796, 819, 923, 926; ζ = 1/2: 63 (×2), 79 (×2), 92 (×2), 109 (×2), 133 (×2), 157 (×2), 175 (×2), 190 (×2), 227 (×2), 284 (×2), 321 (×2), 352 (×2), 358 (×2), 377 (×2), 775 (×2), 789 (×2), 821 (×2), 924 (×2).", "Along (0, 0, ζ), ζ = 0: as above; ζ = 1/2*: 31 (×2), 62, 78, 86 (×2), 119 (×2), 139 (×2), 141, 158 (×2), 159, 181, 211 (×2), 217, 278, 304 (×2), 329, 330, 349, 362 (×2), 392, 396, 769 (×2), 783 (×2), 807, 823, 917, 935; ζ = 1: 52 (×2), 73 (×2), 81 (×2), 113 (×2), 148 (×2), 151 (×2), 169 (×2), 184 (×2), 192 (×2), 314 (×2), 323 (×2), 340 (×2), 361 (×2), 391 (×2), 767 (×2), 786 (×2), 844 (×2), 927 (×2)."]}, "run_times": {"this_calculation": ["The learned potential PET-MAD, relaxation, and finite-displacement phonons in a supercell (96 atoms, 72 displacements): 33 s on 4 vCPUs (AMD EPYC).", "phonopy, phonon spectrum and thermal properties from given force constants (12 atoms): 2 s on 4 vCPUs (AMD EPYC).", "phonopy, phonon dispersion from given force constants (12 atoms): 1 s on 4 vCPUs (AMD EPYC).", "Together these used 2.4 vCPU-minutes."]}}